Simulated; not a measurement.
{"formula": "Rb3NiO2", "space_group": "P4_2/mnm", "property": "electronic permittivity and Born charges", "method": {"name": "HSE06 perturbation theory, with the ions held, on the structure from r²SCAN+rVV10, in its magnetic order", "program": "dft", "known_error": "In our tests of HSE06 on 15 magnetic insulators, beside four in which it gave no value or didn't finish, the electronic permittivity was typically 6% from the measured one, and no crystal's mean error was much over 10%, except in two compounds of Eu, whose values were 20 and 51% too high."}, "notes": ["The indices and the reflectance, at normal incidence, hold well below the gap and above the vibrations, and the polarisability is by Clausius and Mossotti's relation. A single permittivity is a mean over directions, and the single index and the reflectance follow from the mean electronic permittivity. The principal indices are listed lowest first, and the birefringence is their spread.", "Tensors have x along a and y in the plane of a and b, and a Born tensor is that of the atom at its site's listed position, with a row for each direction of the field. An element's sites are numbered in the structure's order.", "The structure's stability wasn't tested in HSE06.", "The remaining notes are on the crystal's structure and ground state.", "Without a U, the gap in r²SCAN+rVV10 of a compound with moments on an open d shell can be several times too narrow.", "r²SCAN+rVV10 can choose the wrong magnetic order, or give one to a crystal that really has none."], "caution": "Some of these results are doubtful; see the notes after them.", "structure": {"cell": {"a": 6.265, "c": 7.146}, "sites": [["Rb", "2a", 0, 0, 0], ["Rb", "4d", 0, 0.5, 0.25], ["Ni", "2b", 0, 0, 0.5], ["O", "4f", 0.3023, 0.3023, 0]], "relaxed_in": "r²SCAN+rVV10", "starting_structure": "a calculated one from the Materials Project"}, "values": {"electronic_permittivity": 3.19, "refractive_index": 1.79, "principal_refractive_indices": [1.764, 1.796, 1.796], "birefringence": 0.032, "reflectance_below_the_gap": 0.079, "electronic_polarisability_Å3_per_formula_unit": 14.1, "electronic_permittivity_tensor": [[3.23, 0, 0], [0, 3.23, 0], [0, 0, 3.11]], "born_charges_e": [{"site": "Rb1", "mean": 1.33, "tensor": [[1.41, 0.33, 0], [0.33, 1.41, 0], [0, 0, 1.18]]}, {"site": "Rb2", "mean": 1.15, "tensor": [[1.13, 0.04, 0], [-0.04, 1.13, 0], [0, 0, 1.19]]}, {"site": "Ni", "mean": -0.17, "tensor": [[0.3, -1.75, 0], [-1.75, 0.3, 0], [0, 0, -1.1]]}, {"site": "O", "mean": -1.73, "tensor": [[-1.98, -0.84, 0], [-0.84, -1.98, 0], [0, 0, -1.22]]}]}, "ground_state": {"method": "r²SCAN+rVV10", "program": "dft", "energy_above_hull_meV_per_atom": 0, "magnetic_order": "ferromagnetic", "kind_of_order_is_decided_in_this_method": false}, "notes_on_the_results": {"notes": ["Where the gap without exact exchange is narrow or closed, as it is here, HSE06's electronic permittivity can be far off.", "The remaining notes are on the crystal's structure and ground state.", "The magnetic order is undecided, since the lowest states are too close to rank with confidence.", "The gap depends on the order: in r²SCAN+rVV10 and on the same k-points, another state, with opposed spins and no net moment, has a gap that is 0.15 eV wider."]}, "run_times": {"this_property": ["HSE06 single point (12 atoms, 36 k-points, spin-polarised): 31 s on 16 vCPUs (AMD EPYC).", "HSE06 DFPT permittivity and Born charges with their ground state (12 atoms, 36 k-points, further k-points of its own for the field's response, spin-polarised): 3.7 min on 32 vCPUs (Intel Xeon).", "Together these used 2.1 vCPU-hours."]}}